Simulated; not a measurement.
{"formula": "V5Mo", "space_group": "P-3m1", "property": "optical response and colour of a metal", "method": {"name": "r²SCAN", "program": "dft", "known_error": "In our tests on 21 metals, its reflectance near 633 nm missed the measured one by 4 percentage points in the median, but by 19 to 28 in copper, TiN and AuAl₂, and in an earlier test by 38 in VN."}, "notes": ["The spectrum is that of independent particles, without local fields or spin–orbit coupling. The free electrons' damping isn't calculated, but taken as 0.1 eV. The transitions between bands are smeared by 0.1 eV, and their lifetimes, which would smooth peaks and dips, are left out.", "A reflectance is a flat surface's at normal incidence, and the colour is that of its mirror reflection in daylight. They and ε are means over polarisations. The film is free-standing and has that mean ε, and the sunlight is AM1.5G. The sphere is far smaller than the wavelength, and a value for a range is a mean over photon energy. The dip is the lowest clear local minimum from 390 to 750 nm, and its place is only rough.", "These are the figures of the magnetic order that is given, and can change much with that order. The plasma energy and colour can be far off if the moments are false.", "The lowest plasmon is taken as the first energy at which ε₁ rises through zero with an ε₂ under 2, or under 5 if that zero is sharp. The strongest peak of energy loss can lie far higher. Over 8 eV ε₁ often grazes zero, so the plasmon can be many eV wide, and another zero could have counted. Its energy hasn't been tested against measurement.", "The remaining notes are on the crystal's structure and ground state.", "r²SCAN can give a metal moments that are too large, or that the real one lacks, and can choose the wrong order."], "structure": {"cell": {"a": 4.236, "c": 5.317}, "sites": [["V", "1a", 0, 0, 0], ["V", "2d", "1/3", "2/3", 0.1534], ["V", "2d", "1/3", "2/3", 0.6614], ["Mo", "1b", 0, 0, 0.5]], "relaxed_in": "r²SCAN", "starting_structure": "a guess, made by putting other elements into another crystal's structure, and relaxing or resizing it with learned potentials"}, "values": {"unscreened_plasma_energy_of_free_electrons_eV": 4.32, "least_unscreened_plasma_energy_over_polarisations_eV": 4.13, "polarisation_of_plasmon_and_onset": "along c", "lowest_plasmon_eV": 10.42, "interband_onset_eV": null, "reflectance_percent": {"450 nm": 54, "550 nm": 55, "633 nm": 57, "650 nm": 58}, "permittivity_at_633_nm": {"ε1": 0.41, "ε2": 25}, "dip_in_reflectance": {"wavelength_nm": 440, "reflectance_percent": 53}, "interband_ε2": {"0.5 eV": 155, "0.75 eV": 96, "1 eV": 47, "1.25 eV": 30, "1.5 eV": 27, "2 eV": 24, "3 eV": 24, "5 eV": 10}, "colour_CIELAB": {"L*": 79, "a*": 0, "b*": 1, "C*": 1}, "sunlight_absorbed_by_an_opaque_piece_percent": 36, "daylight_through_a_10_nm_film_percent": 17, "width_of_hyperbolic_range_eV": 0.0, "absorption_of_a_small_sphere_in_water_um2_per_um3": {"400 to 700 nm": 10, "700 to 1350 nm": 4.3}, "mean_interband_ε2_from_800_to_2500_nm": 63}, "ground_state": {"method": "r²SCAN", "program": "dft", "energy_above_hull_meV_per_atom": 3, "magnetic_order": "antiferromagnetic"}, "notes_on_the_results": {"notes": ["The free electrons' plasma energy is 4.32 eV (4.1 across c and 4.7 along c). The plasmon is given for light polarised along c, where the crystal conducts best. That polarisation's ε₁ first rises through zero at 2.24 eV, but with an ε₂ of 21 that is too damped to count as a plasmon. The lowest zero that is sharp, or has little loss, is the plasmon at 10.42 eV.", "Up to 8 eV, the mean ε₂ of the transitions between bands has local peaks of 29 at 3.8 eV and 5.9 at 7.4 eV. For light polarised along c, the ε₂ of the transitions between bands is already over 1 at 0.3 eV, the lowest energy that is looked at, so no onset is given. A clear window, in which it stays under 1 just above the plasmon, is looked for only where the plasmon lies under 5 eV.", "At 633 nm, by axis, ε is 2.9 + 25i across c and −4.6 + 24i along c. Depending on the polarisation, it reflects 55% across c and 60% along c, a contrast of 5 points.", "The absorption of a small sphere of it in water has no strong, clear peak between 0.5 and 5 eV, but rises to 29 μm² per μm³ by 5 eV. The sphere's plasmon needs ε₁ near −3.5 and a small ε₂.", "From 1.76 eV to 2.23 eV, ε₁ is negative for one polarisation and positive for another, and that is the widest of several such stretches. But to count as hyperbolic it has to be larger in size than ε₂ in both, and no such range is 0.05 eV wide. Within that stretch it comes nearest at 2.02 eV, where ε is 3.8 + 25i across c and −3.6 + 23i along c."]}, "run_times": {"this_property": ["r²SCAN single point with independent-particle optics (6 atoms, 1,152 k-points, 99 bands, k·p interpolation between the k-points, spin-polarised): 2.7 min on 4 vCPUs (AMD EPYC)."]}}